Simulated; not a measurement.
{"compound": "Ga(PMe3)H3", "formula": "C3H12GaP", "g_per_mol": 148.8, "ligands_with_charges_guessed_from_their_bond_lengths": {"PMe3": "CP(C)C, bound by 1 P", "H": "[H-], bound by 1 H"}, "crystal": "The start is a measured structure (at 150 K, Tang et al., 2003, doi:10.1039/b306736j; COD 7013360). As it's used here, it's in P2_1/m and is made of molecules, with 2 C3H12GaP in a primitive cell.", "method": "Plane-wave PAW DFT in VASP 6.6.1, at 520 eV, without spin–orbit coupling. rev-vdW-DF2 relaxed the crystal, with its cell and in its starting symmetry unless a mode at Γ proved clearly unstable, and the free molecule. r²SCAN-D4, r²SCAN+rVV10 and, in all but the dearest crystals, PBE0-D4 are single points on those structures. The compound is taken to stay this crystal and to evaporate whole: melting, other crystal forms, the loss of a ligand and decomposition weren't calculated, so a value doesn't show that it can be sublimed. Each molecule is in a cube that keeps it over 9 Å from its images, with a dipole correction. The crystal's k-mesh is 3×3×2 for its energies, in a primitive cell of 5.9×7.1×9.2 Å. PBE0's exact exchange is cut off at 7 Å in both phases. No larger or smaller molecule was tried in the vapour. Every method shares rev-vdW-DF2's harmonic vibrations. The crystal has no thermal expansion or disorder, which overstates the entropy of sublimation and the pressure. The gas is ideal, with one conformer and any mirror image. Above its melting point the real pressure is the liquid's, which is lower. The vibrations come from finite differences, of 0.015 Å in the gas and 0.015 Å in the crystal, in a cell of 136 atoms at one k-point, with Phonopy and no dipole–dipole correction. Imaginary modes count as real, and none as under 8 cm⁻¹. By our own approximation, each group that can turn has a weak further spring, so that its entropy tends to a free rotor's and doesn't grow without limit.", "known_errors": ["In a check against measurements, rev-vdW-DF2 met our marks for enthalpies and temperatures, but missed our mark for changes between like compounds. They're mostly halides, carbonyls, cyclopentadienyls and β-diketonates, with no amide or alkoxide. Some vibrations, single points and gases' shapes were redone after its first scores.", "On 69 measured crystals the enthalpy's mean error was 13% in rev-vdW-DF2, 13% in r²SCAN-D4, 19% in r²SCAN+rVV10 and 11% in PBE0-D4, with biases of +8%, +3%, +17% and +3%. Part of that is the measurements', as two of one compound differ by 13% on average, in the 39 that have several. In rev-vdW-DF2 the change between 92 like pairs was off by 14 kJ/mol (81% of its mean size), with the right sign in 40 of the 53 changes of 10 kJ/mol or more.", "On 29, the kelvins at which a measured pressure is reached were off by 8%, 12%, 8% and 12%, in that order of methods, and the pressures by a mean 1.0, 1.6, 1.0 and 1.7 powers of ten. For the 16 metal-organics, hypothetical packings included, log10 of the calculated pressure over the measured one averaged +1.2, +1.9, +0.1 and +2.4, and 9 M(acac)3's entropies of sublimation were 12 to 20% too high, which r²SCAN+rVV10's high enthalpies offset.", "Hypothetical packings were off by 24% in 25 enthalpies and 15% in 6 temperatures, in rev-vdW-DF2. The worst temperature, ZrBr4's, was off by -44%.", "A second DFT program, our DFT code, repeated 44 early crystals' static energies on the same structures. It differed by a mean 1.5% in r²SCAN+rVV10, but was always lower in rev-vdW-DF2: by 4 to 7% for compounds with carbon, and by up to 18% for halides.", "In small crystals, 680 eV (six tested) or finer grids (five) moved the static energies by 0.6% at most. Another 3 Å on the least vacuum and the mesh's least repeat (eleven) moved them by up to 0.3%, or 2% in SbI3. A larger cell for the vibrations moved six crystals' entropies by up to 1.6%, and their lowest optical modes by up to 7%, but in 39 whose first cell had forces of over 0.04 eV/Å it moved the entropy by up to 6%, and in 17 of those a low mode by 10 to 58%. ", "For a random 30 early molecules of over 35 atoms, a longer search of the gas's shapes, from another seed, gained at most 0.6 kJ/mol (0.3% of the static energy). "], "spin": {"net_unpaired_electrons": "0", "about": "No other spin of the crystal's own molecule was calculated."}, "sublimation": [{"change": "Ga(PMe3)H3, crystal → Ga(PMe3)H3, gas", "static_energy_kJ_per_mol": {"rev-vdW-DF2": 80.4, "r²SCAN-D4": 79.3, "r²SCAN+rVV10": 82.3, "PBE0-D4": 86.9, "range": "7.6 kJ/mol, 9% of their mean size"}, "enthalpy_at_298_K_kJ_per_mol": {"rev-vdW-DF2": 74.9, "r²SCAN-D4": 73.8, "r²SCAN+rVV10": 76.8, "PBE0-D4": 81.4, "range": "7.6 kJ/mol, 10% of their mean size"}, "entropy_at_298_K_and_1_bar_J_per_mol_K": 193, "zero_point_change_kJ_per_mol": -4.8}], "vapour_pressure_over_the_crystal": {"°C": [-25, 25, 75], "log10_Pa": {"r²SCAN-D4": [-0.5, 2.2, 4.0], "r²SCAN+rVV10": [-1.1, 1.6, 3.5], "PBE0-D4": [-2.1, 0.8, 2.9]}, "K_at_which_it_is_133_Pa_(1_Torr)": {"rev-vdW-DF2": 302, "r²SCAN-D4": 298, "r²SCAN+rVV10": 310, "PBE0-D4": 328, "range": "30 K, 10% of their mean size"}}, "parts_of_the_first_static_energy_kJ_per_mol": {"parting_the_rigid_molecules_in_rev-vdW-DF2": 89.5, "their_relaxing_in_the_gas_in_rev-vdW-DF2": -9.0, "the_D4_term_of_r²SCAN-D4": 35.5, "the_D4_term_of_PBE0-D4": 65.0}, "in_rev-vdW-DF2": {"mean_bonds_Å": {"measured": {"Ga–P": 2.386}, "relaxed_crystal": {"Ga–P": 2.408}, "gas": {"Ga–P": 2.432}}, "crystal": {"density_g_per_cm3": 1.431, "short_contacts_between_molecules_Å": {"H···H": 2.42, "C···H": 3.12, "C···C": 3.8, "Ga···C": 3.99}, "lowest_optical_modes_at_Γ_cm-1": "42 47 57 65 77 78 79 86 87 146 153 154", "space_group": "P2_1/m", "hall_symbol": "-P 2yb", "cell_Å_and_degrees": [5.863, 9.152, 7.071, 90.0, 114.451, 90.0], "fractional_sites": "Ga 0.8880 0.7500 0.3698; P 0.8825 0.7500 0.7084; C 0.7261 0.5928 0.7589; C 0.1968 0.7500 0.9163; H 0.7415 0.5958 0.9197; H 0.8107 0.4915 0.7337; H 0.5267 0.5947 0.6506; H 0.2979 0.8478 0.9022; H 0.1907 0.7500 0.0701; H 0.1783 0.7500 0.4205; H 0.7499 0.6038 0.2641"}, "gas": {"Ga(PMe3)H3": {"search": "The learned potential OrbMol-v2 relaxed 16 shaken starts, with any groups turned, and no other isomer tried. DFT relaxed the shape that it has in the crystal's start, and the potential's lowest. They ended within 0.3 kJ/mol.", "ligand_atoms_at_bonding_distance": "Ga has 3 H and 1 P", "dipole_D": 5.67, "symmetry_within_0.3_Å": {"symmetry_number": 3}, "lowest_modes_cm-1": "83 85 85 160 170 196 196 234 234 314 433 433", "structure_Å": "Ga -0.723 0.949 -0.873; P 0.467 -0.612 0.563; C -0.603 -1.784 1.469; C 1.466 0.169 1.879; C 1.658 -1.692 -0.304; H -0.013 -2.465 2.102; H -1.187 -2.373 0.747; H -1.306 -1.220 2.098; H 2.210 0.835 1.419; H 0.810 0.778 2.517; H 1.980 -0.583 2.496; H 2.407 -1.069 -0.813; H 1.126 -2.278 -1.066; H 2.166 -2.376 0.394; H -1.615 1.666 0.207; H 0.500 1.753 -1.451; H -1.435 -0.075 -1.834"}}}, "run_times": ["r²SCAN single point on a molecule, to choose its spin, in VASP (17 atoms): 39 s on 16 vCPUs (AMD EPYC).", "rev-vdW-DF2 relaxation of a crystal and its cell in VASP (34 atoms): 98 s on 16 vCPUs (AMD EPYC).", "rev-vdW-DF2 force constants of a crystal by finite differences in VASP (136 atoms): 1,848 s on 16 vCPUs (AMD EPYC).", "phonons and free energies from the force constants, in Phonopy (34 atoms): 2 s on 4 vCPUs (Intel Xeon).", "single points on a crystal, up to r²SCAN+rVV10, in VASP (34 atoms): 170 s on 16 vCPUs (AMD EPYC).", "single points on a crystal, up to PBE0, in VASP (34 atoms): 675 s on 16 vCPUs (AMD EPYC).", "rev-vdW-DF2 single point on a molecule in its crystal's shape, in VASP (17 atoms): 119 s on 16 vCPUs (AMD EPYC).", "a search of a molecule's shapes, with the learned potential OrbMol-v2 (17 atoms): 22 s on 8 vCPUs (AMD EPYC).", "rev-vdW-DF2 relaxation of a molecule in VASP, 2 runs (17 atoms): 144 to 385 s each on 16 vCPUs (Intel Xeon).", "rev-vdW-DF2 force constants of a molecule by finite differences in VASP (17 atoms): 815 s on 16 vCPUs (AMD EPYC).", "single points on a molecule, up to r²SCAN+rVV10, in VASP (17 atoms): 181 s on 16 vCPUs (AMD EPYC).", "single points on a molecule, up to PBE0, in VASP (17 atoms): 60 s on 16 vCPUs (AMD EPYC)."]}